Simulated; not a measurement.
{"step": "Mo(C6H6)2* → Mo(cyclo[CCHCHCHCHCH])(C6H6)* + H*", "covered_by": "H*, 18 in the cell, or 10.8 a nm²", "abbreviations": {"C6H6": "benzene, C6H6"}, "face": "Mo(321)", "about": "Part of a network of reactions for the thermal atomic layer deposition of Mo on itself. The slab was cut from the crystal at rev-vdW-DF2's lattice (a = 3.149 Å), and is 8.2 Å thick, with its lowest 45% of atoms held. It has narrow (110) terraces, between close-packed steps. In rev-vdW-DF2's tests of this slab with Cl, CO and an adatom, a finer k-mesh than the energies' moved an energy of adsorption by up to 0.02 eV (0.9%), a wider cell (where the site was the same) by 0.010 eV (0.5%), and more held layers by 0.007 eV (0.4%), where the percentages are of those energies' mean size.", "method": "Plane-wave PAW DFT in our DFT code. rev-vdW-DF2 made the structures and vibrations, from starts that learned potentials proposed, and r²SCAN+rVV10, optB88-vdW and RPBE are single points on those structures. optB88-vdW is close kin to rev-vdW-DF2, so their agreement shows little. RPBE has no dispersion, so it binds large fragments too weakly, to the slab and to each other. A star marks what is adsorbed. Energies are electronic, with no zero-point energy unless they say so. PET-MAD ran with D3 dispersion. The slab is Mo99, with its lowest 45 atoms held, in a cell of 1.67 nm² by 25 Å, with a dipole correction. Its k-mesh is 2×2 shifted for structures and 2×2 shifted for energies, which are extrapolated from a Gaussian smearing of 0.2 eV. Each energy had a search for lower electronic states. rev-vdW-DF2's also tested for a magnet, and the other methods have spin only where it found one. In a bond or a structure the slab's atoms are marked (s) and the layer's (l), and z is from the slab's highest atom under the layer alone. Atoms count as bonded within 1.22 times the sum of their covalent radii plus 0.1 Å, and hollows of different stacking aren't told apart. Wavenumbers are with the slab held still, so by the reduced mass the stretch of a bond to one of its atoms is too low, by up to about half where that atom is much the lighter. The layer is held still too, so the stretch of a heavy atom's bond to one of its light atoms can be several times too low. The layer's copies are spectators, and whatever the equation names is added to them. Every structure has that same count, which stay whole on the slab but are arranged anew, and its energy is taken against the layer alone, as its own search arranged it, which needn't be the lowest way. What is added can squeeze the spectators into the rest of a small cell, which can cost more than on a wide face at this coverage. Only a metal atom that is added, bare or in a complex, may bond to spectators, and not if one of its ligands is their like. Any other bond to one counts as another species, and so as another step. Whether such a layer would form, or last at a process's temperature, isn't tested here. Each reactant and product is at its lowest found, in a cell of its own with the whole layer. But Mo(C6H6)2* was sought by landing the free molecule, so a lower form may lie behind a barrier. A path may pass through such a form, and the values still count from the given one.", "the_layer_alone_in_rev-vdW-DF2": {"copies_by_their_bonds": {"H to 2 Mo": 9, "H to 3 Mo": 9}}, "search": "The learned potential PET-MAD began 18 scans and 40 guesses with the bonds half made, tried tops in 64 further arrangements of the spectators, and refined the lowest. A further search put DFT's top on the clean face among the spectators. Another search began from a low pose of Mo(C6H6)2* that DFT had relaxed. DFT tried only the lowest few paths, and a lower one may exist. Moves between sites, of the spectators too, are taken to be faster than the step.", "known_errors": ["Against 15 barriers of small molecules on Ru, Rh, Ir and NiAl, derived from measurements (three are those of functionals that match molecular beams, one of them RPBE), the mean absolute error was 0.41 eV (46% of the mean size) in rev-vdW-DF2, 0.50 (55%) in r²SCAN+rVV10, 0.35 (39%) in optB88-vdW and 0.16 (18%) in RPBE. On average rev-vdW-DF2 put the 7 from the gas 0.56 eV (77%) too low, the 5 splittings on the surface 0.29 eV (31%) too low and the 3 recombinations 0.28 eV (22%) too high. In rev-vdW-DF2, 29 differences between them of over 0.2 eV (0.87 on average) were 58% off, and 86% had the right sign. So rev-vdW-DF2 missed our pass mark (0.2 eV and 25%, with differences under 50% off and 85% right in sign). RPBE met it. Trends between faces are barely tested. No measured case had a halogen, a precursor or a large ligand, or was on Mo or a silicide.", "In all 26 whole reactions that were checked against tabulated enthalpies (of metal halides, carbonyls and RuO₄), all four methods put the way from the gaseous precursor to the film too far uphill, by a mean 1.6 to 1.9 eV a molecule (47% to 57% of the mean size). Their spread doesn't show this error, and how it's shared among the steps is unknown.", "That check is of clean faces. Among spectators only two values were checked, water's binding among O on Ru and CO's barrier to burning among O on Rh (with 0.44 of a layer, against the measured 0.5), and the mean absolute error was 0.18 eV (20% of the mean size) in rev-vdW-DF2, 0.33 (37%) in r²SCAN+rVV10, 0.18 (21%) in optB88-vdW and 0.27 (30%) in RPBE. These are too few for a pass.", "A lower arrangement may exist. A fragment that is no step's reactant has seldom had such a start.", "Of 161 random states and tops on covered faces, a search twice as long from another seed found one lower by over 0.1 eV for 29 (18%), by 1.12 eV at most, and only a higher one for 25. It found one for 1 of the 2 that had none.", "In 14 random cases with no spin in the narrower cells, VASP's r²SCAN+rVV10 gave the saddles' heights over their two ends within 0.008 eV of this program's on average (1.0% of their mean size), and 0.04 eV at worst."], "outcome": "The top is a saddle that was converged on DFT's forces, with a negative curvature along its mode. DFT relaxations from its two sides gave the structures before and after it. Those could stop at 0.05 eV/Å, so either may be a shelf and no true minimum.", "top_above_the_reactants_eV": {"covered": {"rev-vdW-DF2": 0.57, "r²SCAN+rVV10": 0.59, "optB88-vdW": 0.72, "RPBE": 0.76, "range": "0.19 eV, 29% of their mean size (0.15 eV without RPBE)"}}, "top_above_the_free_molecule_eV": {"covered": {"rev-vdW-DF2": -2.78, "r²SCAN+rVV10": -3.14, "optB88-vdW": -2.14, "RPBE": 0.61, "range": "3.75 eV, 173% of their mean size (1.00 eV without RPBE)", "signs": "differ, but only by RPBE's"}, "clean": {"rev-vdW-DF2": -4.95, "r²SCAN+rVV10": -5.55, "optB88-vdW": -4.52, "RPBE": -1.94}}, "rise_of_the_top_from_the_clean_face_eV": {"rev-vdW-DF2": 2.17, "r²SCAN+rVV10": 2.41, "optB88-vdW": 2.38, "RPBE": 2.55, "range": "0.38 eV, 16% of their mean size (0.24 eV without RPBE)", "signs": "agree"}, "entrance": "PET-MAD pressed the molecule through the layer onto the slab and lifted it off in several ways, and DFT relaxed only the highest point of the lowest one or two, with the height of its centre held and springs that keep its bonds from stretching far, which can raise it. A point whose layer then moved by over 0.8 Å is passed over, so the easiest way in may be lower. It lay 2.2 Å from the slab, and at -0.25 eV against the free molecule in rev-vdW-DF2. So no clear barrier over the gas was seen, but the potential may hide one further in. In rev-vdW-DF2 it takes 1.6 eV/Å to hold it there, so it's on a steep slope, and the top lies elsewhere.", "rates": {"about": "By transition-state theory, at kT/h over the highest in free energy of the top and the two sides, with no tunnelling, diffusion or count of equivalent paths. Where two fragments meet, a constant is per site, and is to be multiplied by both coverages. The adsorbate's atoms vibrate harmonically on a rigid slab, with imaginary modes and those under 50 cm⁻¹ raised to that, which understates the entropy of what is loosely bound. They leave out the layer's own vibrations and the entropy of its arrangements. The products apart have no energy here, so no rise to them is counted.", "°C": [200, 300, 400], "forward": {"rev-vdW-DF2_zero_point_change_to_the_top_eV": -0.16, "rev-vdW-DF2_prefactor_over_the_top_at_300_°C_per_s": "2.9e+12", "log10_rate_constant_per_s": {"rev-vdW-DF2": [8.1, 8.9, 9.4], "r²SCAN+rVV10": [7.8, 8.6, 9.3], "optB88-vdW": [6.4, 7.5, 8.3], "RPBE": [6.0, 7.2, 8.0], "range": [2.1, 1.7, 1.4], "range_without_RPBE": [1.7, 1.4, 1.1]}}, "from_the_gas": {"about": "Of an ideal gas that is trapped at every collision, and then either leaves or takes this step, on 15 sites a nm². It assumes a free way to where the path begins, which may be a ready hole in the layer, so the real chance may be orders of magnitude lower.", "collisions_per_site_and_s_at_10_Pa": [5100.0, 4600.0, 4300.0], "log10_chance_per_collision_if_the_way_in_is_free": {"rev-vdW-DF2": [0.0, 0.0, 0.0], "r²SCAN+rVV10": [0.0, 0.0, 0.0], "optB88-vdW": [0.0, 0.0, 0.0], "RPBE": [-9.6, -8.9, -8.3], "range": [9.6, 8.9, 8.3], "range_without_RPBE": [0.0, 0.0, 0.0]}}}, "in_rev-vdW-DF2": {"apart": {"Mo(C6H6)2*": "Mo to 6 Mo; C to 2 Mo (×4); C to 1 Mo (×4); C to 3 Mo; Mo to a spectator's H", "H*": "H to 2 Mo"}, "along_the_path": {"before": {"eV_against_the_top_on_the_structures_mesh": -0.58, "parting_C20–H21_Å": 1.11, "bonded": "Mo to 6 Mo; C to 2 Mo (×4); C to 1 Mo (×4); C to 3 Mo; Mo to a spectator's H"}, "top": {"eV_against_the_top_on_the_structures_mesh": 0.0, "parting_C20–H21_Å": 1.62, "bonded": "Mo to 6 Mo; C to 2 Mo (×5); C to 1 Mo (×5); H to 2 Mo; Mo to a spectator's H"}, "after": {"eV_against_the_top_on_the_structures_mesh": -0.75, "parting_C20–H21_Å": 2.67, "bonded": "Mo to 6 Mo; C to 2 Mo (×6); C to 1 Mo (×4); H to 3 Mo; Mo to a spectator's H"}}, "at_the_top": {"bonds_to_the_slab_Å": {"Mo1–Mo(s)": [2.68, 2.73, 2.75, 2.93, 3.06, 3.22], "C2–Mo(s)": [2.36, 2.64], "C4–Mo(s)": [2.39, 2.56], "C6–Mo(s)": [2.18], "C8–Mo(s)": [2.43, 2.65], "C10–Mo(s)": [2.22], "C12–Mo(s)": [2.44, 2.5], "C14–Mo(s)": [2.44], "C16–Mo(s)": [2.27, 2.48], "C18–Mo(s)": [2.37], "C20–Mo(s)": [2.34], "H21–Mo(s)": [1.94, 2.0]}, "own_bonds_Å": {"C2–C4": 1.47, "Mo1–C6": 2.52, "C4–C6": 1.48, "Mo1–H7": 2.1, "C6–C8": 1.48, "C8–C10": 1.44, "C2–C12": 1.47, "C10–C12": 1.43, "Mo1–C14": 2.36, "C14–C16": 1.5, "C16–C18": 1.46, "Mo1–C20": 2.21, "C18–C20": 1.52, "Mo1–C22": 2.23, "C20–C22": 1.47, "Mo1–C24": 2.25, "C14–C24": 1.46, "C22–C24": 1.42}, "bader_charge_e": -1.79, "bader_charges_e": {"Mo1": 0.75, "C2": -0.21, "C4": -0.21, "C6": -0.29, "C8": -0.22, "C10": -0.16, "C12": -0.23, "C14": -0.24, "C16": -0.29, "C18": -0.18, "C20": -0.43, "C22": -0.15, "C24": -0.14}, "work_function_eV": {"the_layer_alone": 5.09, "with_it": 4.03}, "wavenumbers_cm-1": "970i 115 129 147 159 173 181 196 211 226 261 273 301 310 333 398 408 447 471 497 536 536 546 549 585 601 715 754 768 772 793 802 811 821 827 843 862 877 881 908 913 956 960 984 1011 1028 1045 1056 1086 1094 1103 1141 1194 1208 1214 1234 1256 1280 1293 1319 1330 1347 1358 1387 2575 2914 2942 3010 3015 3016 3042 3055 3066 3074 3078", "to_the_nearest_spectators_Å": ["Mo1–H(l) 1.89", "H5–H(l) 2.03", "H19–H(l) 2.21"], "structure_Å": "Mo1 0.00 0.00 0.87; C2 -4.91 -0.02 1.55; H3 -5.52 -0.79 2.02; C4 -3.51 -0.40 1.28; H5 -3.28 -1.45 1.47; C6 -2.38 0.52 1.51; H7 -1.61 0.10 2.22; C8 -2.77 1.94 1.72; H9 -1.97 2.61 2.07; C10 -4.10 2.28 2.16; H11 -4.26 3.21 2.70; C12 -5.19 1.38 1.94; H13 -6.11 1.60 2.48; C14 1.76 -0.63 2.31; H15 1.80 -1.62 2.79; C16 3.06 -0.06 1.84; H17 3.90 -0.25 2.52; C18 2.94 1.27 1.25; H19 3.56 2.07 1.67; C20 1.48 1.64 1.04; H21 1.11 3.15 0.61; C22 0.72 1.57 2.29; H23 0.10 2.38 2.67; C24 0.84 0.31 2.94; H25 0.30 0.05 3.85; Mo(s) 2.01 0.55 -1.58; Mo(s) -0.39 -0.79 -1.65; Mo(s) -2.37 0.82 -0.65; Mo(s) 0.04 2.22 -0.71; Mo(s) -0.27 -2.92 0.01; Mo(s) 2.13 -1.54 0.07; Mo(s) -4.74 -0.43 -0.76; Mo(s) -6.70 1.11 -0.03; Mo(s) -4.35 2.55 -0.03; Mo(s) 4.40 -0.14 0.02; Mo(s) 2.37 3.62 -0.87; H(l) -0.63 -1.70 1.41; H(l) -2.16 -2.57 0.21; H(l) 4.10 3.30 -0.09"}}, "notes": ["The two faces' tops are bound in unlike ways, so their difference includes a change of path."], "doubts": ["Some of these results are doubtful; see the notes after them."], "notes_on_the_results": {"doubts": ["Mo(C6H6)2* has a ring that lies on the surface, and holds its Mo by only one carbon, so it's well on the way to splitting.", "Mo(C6H6)2* on the clean face has a ring that lies on the slab, and holds its Mo by only one carbon, so it's well on the way to splitting."]}, "run_times": ["a search for a fragment's layers with the learned potential PET-MAD (139 atoms): 1,909 s on 16 vCPUs (AMD EPYC).", "anneals by molecular dynamics, and relaxations with a learned potential, and not DFT (117 atoms): 124 s on one shared H100.", "relaxations with a learned potential, and not DFT (117 atoms): 2 s on one shared H100.", "rev-vdW-DF2 relaxation of a slab in our DFT code, 4 runs (117 atoms): 101 to 269 s each on 16 vCPUs (AMD EPYC, Intel Xeon).", "rev-vdW-DF2 single point on a slab in our DFT code, with a search for lower electronic states, 4 runs (117 to 142 atoms): 66 to 824 s each on 16 vCPUs (AMD EPYC).", "a search for a fragment's poses with the learned potential PET-MAD (124 atoms): 1,890 s on 16 vCPUs (AMD EPYC).", "a search for a step's saddles with the learned potential PET-MAD, 4 runs (124 to 142 atoms): 535 to 1,752 s each on 16 vCPUs (AMD EPYC, Intel Xeon).", "a search for a fragment's poses among spectators with the learned potential PET-MAD (142 atoms): 1,255 s on 16 vCPUs (Intel Xeon).", "rev-vdW-DF2 search for a saddle and its ends in our DFT code, with the learned potential PET-MAD choosing the steps, 2 runs (142 atoms): 1,794 to 3,102 s each on 16 vCPUs (AMD EPYC).", "r²SCAN+rVV10 single point on a slab in our DFT code, with a search for lower electronic states, 2 runs (117 to 142 atoms): 314 to 610 s each on 16 vCPUs (AMD EPYC, Intel Xeon).", "optB88-vdW single point on a slab in our DFT code, with a search for lower electronic states, 2 runs (117 to 142 atoms): 72 to 159 s each on 16 vCPUs (AMD EPYC).", "RPBE single point on a slab in our DFT code, with a search for lower electronic states, 2 runs (117 to 142 atoms): 64 to 104 s each on 16 vCPUs (AMD EPYC, Intel Xeon).", "rev-vdW-DF2 force constants of an adsorbate by finite differences in our DFT code, 5 runs (142 atoms): 1,036 to 3,178 s each on 16 vCPUs (AMD EPYC, Intel Xeon)."]}